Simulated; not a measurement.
{"material": "In(101) on InTaO₄(010) (wolframite structure)", "family": "metal films on oxides and halides", "design": {"metal": "In(101)", "substrate": "InTaO4(010)"}, "interface": "In(101) on InTaO₄(010) (wolframite structure)", "metal_structure": "body-centred tetragonal", "model": "A clean film on a clean face, at 0 K. It is strained to a common cell with at least six of its atoms to a layer, and never to a smaller one or a multiple of that, even where the two lattices match, so it usually meets the face at many different sites. The work of adhesion is the work to part them, or twice the metal's surface energy if that is less. The contact angle follows from it by the Young–Dupré equation.", "method": "r²SCAN+rVV10 with PAW at 450 eV, in the DFT code. The learned potential PET-MAD searched for the face's reconstruction and the film's placing, and DFT relaxed the lowest that it found, with the ceramic's lower half held and the film's outer layers rigid. There is no dipole correction. Each material's crystal and surface energy, and an insulator's band edges, were calculated once beforehand, and aren't among this design's timed runs.", "check_against_measurements": {"summary": "The work of adhesion was compared with published wetting, mostly read at second hand (Harding 1970, Ogino 1973, Li 1992, Gladkikh 2015, and others). Nearly all is of liquid drops, whose works were divided by 0.78, the median ratio of the liquids' measured tensions to the calculated surface energies. On 46 pairs, changes were 0.73 J/m² off, against 0.84 for predicting none, but changes of substrate alone were no better than predicting none, and Fe, Co and Ni on silica came out about 1 J/m² too low. So the least change is supported only for a change of metal. A single contact angle, fitted to all pairs, does better, at 0.60. Pairs that reacted in the laboratory were left out, though some are allowed here, such as Ti on MgO. The angle was not scored, and the height and the barrier are unchecked. Three pairs that were found later, on Y₂O₃ and BaTiO₃, were missed by 0.4 to 0.6 J/m², and leave those figures nearly as they are. Only 16 of the listed crystals were compared, so the rest are unchecked, as are films of Sb, Bi and compounds.", "properties": {"work of adhesion": {"bar": "missed, with an error in a change of 0.73 J/m² where at most 0.45 was allowed, and 73% of signs right where 80% were needed", "least_change_taken_as_resolved": "0.8 J/m²"}}, "failed": {"a work of adhesion's change between two substrates": "an error in a change of 0.68 J/m², against a bar of 0.45 and 0.60 for predicting no change"}}, "warnings": ["There is no Hubbard U, and no spin unless the metal is a magnet, so electrons that pass to the oxide's cations are poorly described."], "caution": "Some of these results are doubtful; see the notes after them.", "work_of_adhesion_J_per_m2": 0.8, "work_to_part_J_per_m2": 0.8, "work_to_part_before_sides_relax_J_per_m2": 1.29, "work_to_part_by_PET_MAD_J_per_m2": 0.58, "given_back_as_sides_relax_J_per_m2": {"film": 0.12, "ceramic": 0.38}, "contact_angle_degrees": 57, "metal_surface_energy_J_per_m2": 0.52, "ceramic_surface_energy_mean_of_both_faces_J_per_m2": 1.17, "first_layer_above_highest_ceramic_atom_angstrom": 2.22, "first_layer_to_nearest_ceramic_atom": {"In–O": {"least_angstrom": 2.32, "mean_angstrom": 2.82, "film_atoms": 10, "film_atoms_near_the_least": 6, "near_means_within_angstrom": 0.35}, "In–In": {"least_angstrom": 3.04, "mean_angstrom": 3.31, "film_atoms": 10, "film_atoms_near_the_least": 4, "near_means_within_angstrom": 0.35}, "In–Ta": {"least_angstrom": 3.69, "mean_angstrom": 4.01, "film_atoms": 10, "film_atoms_near_the_least": 6, "near_means_within_angstrom": 0.35}}, "in_the_top_angstrom_of_a_cell_of_the_bare_face": "2 O and 1 In", "area_angstrom2": 99.6, "film_principal_strains": [0.0416, 0.0065], "angle_as_laid_between_film_shortest_in_plane_bond_and_face_shortest_repeat_degrees": 71.5, "k_mesh": [4, 2, 1], "electron_barrier_with_HSE06_edges_eV": 1.74, "ceramic_HSE06_gap_on_its_mesh_eV": 5.46, "barrier_range_over_the_middle_atoms_eV": 0.15, "barrier_definition": "The bulk's HSE06 conduction edge, lined up on the electrostatic potential at the slab's middle atoms, less the slab's r²SCAN+rVV10 Fermi level. The range is the span of those atoms' line-ups. That span is between single sites of a thin, relaxed slab, and isn't the mean's error. In 173 test designs the innermost atoms alone moved the mean by at most about 0.25 eV.", "bulk_HSE06_and_r2SCAN_edges_seconds_on_16_CPUs": 35, "crystals": ["InTaO₄ is indexed in P2/c, with a = 4.831 Å, b = 5.777 Å, c = 5.155 Å, β = 91.3°, as DFT relaxed it. It started from the Crystallography Open Database's entry 4329321, which PET-MAD relaxed first."], "structure_relaxed_by_PET_MAD": {"cell_angstrom": [[-5.045, -4.83, 0.0], [10.529, -9.66, 0.0], [0.0, 0.0, 31.517]], "elements": ["O", "O", "O", "O", "O", "O", "O", "O", "In", "In", "In", "In", "Ta", "Ta", "Ta", "Ta", "O", "O", "O", "O", "O", "O", "O", "O", "O", "O", "O", "O", "O", "O", "O", "O", "Ta", "Ta", "Ta", "Ta", "In", "In", "In", "In", "O", "O", "O", "O", "O", "O", "O", "O", "O", "O", "O", "O", "O", "O", "O", "O", "In", "In", "In", "In", "Ta", "Ta", "Ta", "Ta", "O", "O", "O", "O", "O", "O", "O", "O", "O", "O", "O", "O", "O", "O", "O", "O", "Ta", "Ta", "Ta", "Ta", "In", "In", "In", "In", "O", "O", "O", "O", "O", "O", "O", "O", "In", "In", "In", "In", "In", "In", "In", "In", "In", "In", "In", "In", "In", "In", "In", "In", "In", "In", "In", "In", "In", "In", "In", "In", "In", "In", "In", "In", "In", "In", "In", "In", "In", "In", "In", "In", "In", "In", "In", "In"], "positions_angstrom": [[3.08, -8.403, 5.5], [2.971, -3.574, 5.5], [-2.184, -3.574, 5.5], [8.235, -8.403, 5.5], [4.984, -6.083, 5.501], [-0.171, -6.083, 5.501], [-0.28, -1.253, 5.501], [5.094, -10.913, 5.501], [1.51, -9.658, 6.025], [1.401, -4.828, 6.025], [-3.754, -4.828, 6.025], [6.665, -9.658, 6.025], [4.032, -7.243, 6.626], [-1.123, -7.243, 6.626], [-1.232, -2.413, 6.626], [4.142, -12.073, 6.626], [0.461, -8.306, 7.151], [0.352, -3.476, 7.151], [5.726, -13.135, 7.151], [5.616, -8.306, 7.151], [2.448, -6.182, 7.151], [-2.707, -6.182, 7.151], [7.712, -11.011, 7.151], [2.557, -11.011, 7.151], [4.988, -6.201, 8.292], [-0.166, -6.201, 8.292], [-0.276, -1.372, 8.292], [5.098, -11.031, 8.292], [3.074, -8.287, 8.292], [2.964, -3.458, 8.292], [-2.19, -3.458, 8.292], [8.229, -8.287, 8.292], [1.454, -7.245, 8.741], [1.344, -2.415, 8.741], [6.718, -12.075, 8.741], [6.608, -7.245, 8.741], [4.085, -9.66, 9.555], [3.976, -4.83, 9.555], [-1.179, -4.83, 9.555], [9.24, -9.66, 9.555], [2.204, -5.992, 9.925], [-2.951, -5.992, 9.925], [7.468, -10.822, 9.925], [2.314, -10.822, 9.925], [0.702, -8.497, 9.925], [0.592, -3.668, 9.925], [5.966, -13.327, 9.925], [5.857, -8.497, 9.925], [3.279, -8.503, 11.319], [3.173, -3.666, 11.306], [-1.987, -3.67, 11.319], [8.441, -8.496, 11.31], [4.778, -5.992, 11.32], [-0.38, -5.995, 11.308], [-0.486, -1.16, 11.32], [4.886, -10.825, 11.309], [1.507, -9.663, 11.623], [1.398, -4.831, 11.594], [-3.758, -4.83, 11.626], [6.663, -9.66, 11.594], [4.027, -7.247, 12.499], [-1.127, -7.245, 12.494], [-1.239, -2.415, 12.5], [4.14, -12.075, 12.498], [0.514, -8.277, 12.923], [0.398, -3.478, 12.894], [5.784, -13.101, 12.93], [5.666, -8.306, 12.894], [2.388, -6.192, 12.892], [-2.773, -6.22, 12.926], [7.656, -11.012, 12.9], [2.494, -11.051, 12.924], [4.989, -6.23, 14.124], [-0.23, -6.154, 14.126], [-0.268, -1.399, 14.123], [5.042, -10.972, 14.125], [3.065, -8.27, 14.126], [3.012, -3.522, 14.116], [-2.206, -3.436, 14.124], [8.286, -8.342, 14.129], [1.431, -7.177, 14.467], [1.358, -2.5, 14.468], [6.695, -11.994, 14.477], [6.624, -7.327, 14.468], [3.99, -9.632, 15.425], [4.063, -4.864, 15.408], [-1.282, -4.803, 15.409], [9.342, -9.692, 15.414], [2.2, -5.982, 15.702], [-2.877, -6.212, 15.776], [7.482, -10.814, 15.727], [2.367, -11.02, 15.77], [0.633, -8.304, 15.775], [0.574, -3.685, 15.714], [5.889, -13.109, 15.786], [5.855, -8.515, 15.714], [13.094, -21.284, 17.972], [8.026, -16.545, 17.964], [10.188, -20.354, 18.185], [8.741, -23.032, 18.178], [16.0, -22.095, 17.969], [5.128, -15.63, 18.121], [6.877, -19.318, 17.509], [10.894, -17.287, 17.958], [12.163, -24.147, 17.518], [8.414, -13.396, 18.148], [13.719, -23.014, 20.697], [10.01, -18.636, 20.757], [10.577, -22.102, 20.701], [16.307, -20.473, 20.723], [6.324, -14.194, 20.673], [6.88, -17.68, 20.739], [7.463, -20.975, 20.656], [13.151, -19.668, 20.787], [3.79, -16.615, 20.746], [9.413, -15.202, 20.682], [14.316, -21.09, 23.318], [10.609, -16.744, 23.318], [11.201, -20.124, 23.318], [11.793, -23.505, 23.318], [6.902, -12.397, 23.318], [7.494, -15.778, 23.318], [8.086, -19.158, 23.318], [8.678, -22.539, 23.318], [4.379, -14.812, 23.318], [4.972, -18.193, 23.318], [12.374, -21.761, 26.017], [8.667, -17.414, 26.017], [9.259, -20.795, 26.017], [14.897, -19.346, 26.017], [15.489, -22.727, 26.017], [5.552, -16.448, 26.017], [6.145, -19.829, 26.017], [11.782, -18.38, 26.017], [12.966, -25.142, 26.017], [8.075, -14.033, 26.017]]}, "structure_relaxed_by_DFT": {"cell_angstrom": [[-5.045, -4.83, 0.0], [10.529, -9.66, 0.0], [0.0, 0.0, 31.517]], "elements": ["O", "O", "O", "O", "O", "O", "O", "O", "In", "In", "In", "In", "Ta", "Ta", "Ta", "Ta", "O", "O", "O", "O", "O", "O", "O", "O", "O", "O", "O", "O", "O", "O", "O", "O", "Ta", "Ta", "Ta", "Ta", "In", "In", "In", "In", "O", "O", "O", "O", "O", "O", "O", "O", "O", "O", "O", "O", "O", "O", "O", "O", "In", "In", "In", "In", "Ta", "Ta", "Ta", "Ta", "O", "O", "O", "O", "O", "O", "O", "O", "O", "O", "O", "O", "O", "O", "O", "O", "Ta", "Ta", "Ta", "Ta", "In", "In", "In", "In", "O", "O", "O", "O", "O", "O", "O", "O", "In", "In", "In", "In", "In", "In", "In", "In", "In", "In", "In", "In", "In", "In", "In", "In", "In", "In", "In", "In", "In", "In", "In", "In", "In", "In", "In", "In", "In", "In", "In", "In", "In", "In", "In", "In", "In", "In", "In", "In"], "positions_angstrom": [[3.08, -8.403, 5.5], [2.971, -3.574, 5.5], [-2.184, -3.574, 5.5], [8.235, -8.403, 5.5], [4.984, -6.083, 5.501], [-0.171, -6.083, 5.501], [-0.28, -1.253, 5.501], [5.094, -10.913, 5.501], [1.51, -9.658, 6.025], [1.401, -4.828, 6.025], [-3.754, -4.828, 6.025], [6.665, -9.658, 6.025], [4.032, -7.243, 6.626], [-1.123, -7.243, 6.626], [-1.232, -2.413, 6.626], [4.142, -12.073, 6.626], [0.461, -8.306, 7.151], [0.352, -3.476, 7.151], [5.726, -13.135, 7.151], [5.616, -8.306, 7.151], [2.448, -6.182, 7.151], [-2.707, -6.182, 7.151], [7.712, -11.011, 7.151], [2.557, -11.011, 7.151], [4.988, -6.201, 8.292], [-0.166, -6.201, 8.292], [-0.276, -1.372, 8.292], [5.098, -11.031, 8.292], [3.074, -8.287, 8.292], [2.964, -3.458, 8.292], [-2.19, -3.458, 8.292], [8.229, -8.287, 8.292], [1.454, -7.245, 8.741], [1.344, -2.415, 8.741], [6.718, -12.075, 8.741], [6.608, -7.245, 8.741], [4.085, -9.66, 9.555], [3.976, -4.83, 9.555], [-1.179, -4.83, 9.555], [9.24, -9.66, 9.555], [2.204, -5.992, 9.925], [-2.951, -5.992, 9.925], [7.468, -10.822, 9.925], [2.314, -10.822, 9.925], [0.702, -8.497, 9.925], [0.592, -3.668, 9.925], [5.966, -13.327, 9.925], [5.857, -8.497, 9.925], [3.276, -8.498, 11.291], [3.17, -3.661, 11.281], [-1.99, -3.665, 11.288], [8.437, -8.49, 11.286], [4.781, -5.995, 11.292], [-0.377, -6.001, 11.282], [-0.482, -1.163, 11.288], [4.887, -10.829, 11.286], [1.507, -9.662, 11.646], [1.398, -4.831, 11.617], [-3.759, -4.828, 11.647], [6.662, -9.658, 11.617], [4.027, -7.246, 12.493], [-1.126, -7.245, 12.491], [-1.236, -2.414, 12.489], [4.138, -12.074, 12.497], [0.508, -8.276, 12.905], [0.39, -3.473, 12.874], [5.778, -13.097, 12.908], [5.658, -8.3, 12.876], [2.395, -6.195, 12.875], [-2.764, -6.219, 12.903], [7.665, -11.013, 12.88], [2.498, -11.05, 12.907], [4.986, -6.216, 14.099], [-0.228, -6.152, 14.099], [-0.269, -1.383, 14.088], [5.04, -10.974, 14.106], [3.064, -8.28, 14.099], [3.011, -3.518, 14.093], [-2.2, -3.441, 14.092], [8.28, -8.341, 14.107], [1.431, -7.183, 14.467], [1.359, -2.485, 14.463], [6.699, -11.997, 14.471], [6.619, -7.316, 14.47], [3.988, -9.624, 15.439], [4.055, -4.867, 15.428], [-1.276, -4.791, 15.421], [9.334, -9.7, 15.426], [2.19, -5.98, 15.683], [-2.892, -6.196, 15.751], [7.466, -10.808, 15.707], [2.355, -11.011, 15.754], [0.641, -8.305, 15.761], [0.585, -3.679, 15.689], [5.913, -13.132, 15.75], [5.852, -8.514, 15.692], [13.121, -21.286, 17.996], [8.008, -16.512, 17.98], [10.209, -20.352, 18.219], [8.772, -23.051, 18.229], [16.079, -22.14, 17.972], [5.093, -15.635, 18.153], [6.872, -19.304, 17.543], [10.913, -17.297, 17.979], [12.16, -24.131, 17.563], [8.469, -13.439, 18.186], [13.87, -22.994, 20.701], [9.949, -18.555, 20.763], [10.771, -22.117, 20.701], [16.283, -20.428, 20.728], [6.431, -14.225, 20.679], [6.844, -17.636, 20.75], [7.614, -20.95, 20.634], [13.112, -19.631, 20.822], [3.726, -16.555, 20.764], [9.567, -15.21, 20.691], [14.3, -21.098, 23.319], [10.593, -16.752, 23.319], [11.185, -20.132, 23.319], [11.777, -23.513, 23.319], [6.886, -12.405, 23.319], [7.478, -15.786, 23.319], [8.07, -19.166, 23.319], [8.662, -22.547, 23.319], [4.363, -14.82, 23.319], [4.955, -18.201, 23.319], [12.358, -21.769, 26.018], [8.651, -17.422, 26.018], [9.243, -20.803, 26.018], [14.881, -19.354, 26.018], [15.473, -22.735, 26.018], [5.536, -16.456, 26.018], [6.128, -19.837, 26.018], [11.766, -18.388, 26.018], [12.95, -25.15, 26.018], [8.059, -14.041, 26.018]]}, "notes_on_the_results": {"warnings": ["The first layer's atoms have moved sideways against one another by 0.8 Å in rms, so that layer has turned or rearranged under the rest of the film, and the results are for that structure. In PET-MAD this placing takes 0.58 J/m² to part, against a median of 0.55 for all 16."]}, "run_times": ["search of a film's placings with PET-MAD (136 atoms): 118 s on 16 vCPUs (AMD EPYC).", "r²SCAN+rVV10 relaxation of a slab, 5 runs (40 to 136 atoms): 58 to 316 s each on 16 vCPUs (AMD EPYC, Intel Xeon).", "r²SCAN+rVV10 levels of a slab (136 atoms): 101 s on 16 vCPUs (AMD EPYC)."]}